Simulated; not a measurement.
{"layers_of": "OH", "formula": "HO", "series": "Only the coverage changes.", "face": "CsCl-type RuSi(110)", "about": "Part of a network of reactions for the thermal atomic layer deposition of RuSi on itself. The slab was cut from the crystal at rev-vdW-DF2's lattice (a = 2.931 Å), and is 6.3 Å thick, with its lowest 50% of atoms held and Ru and Si outermost. In rev-vdW-DF2 it had the lowest surface energy of 8 endings of 5 low-index faces that aren't polar, each in its smallest cell, at chemical potentials midway between those of the film's equilibria with its two neighbouring solids. In rev-vdW-DF2's tests of this slab with Cl, CO and an adatom, a finer k-mesh than the energies' moved an energy of adsorption by up to 0.03 eV (1.5%), a wider cell (where the site was the same) by 0.02 eV (1.1%), and more held layers by 0.04 eV (2.2%), where the percentages are of those energies' mean size. The film is taken to be this form of the crystal, though it may grow in another, or be amorphous.", "method": "Plane-wave PAW DFT in our DFT code. rev-vdW-DF2 made the structures and vibrations, from starts that learned potentials proposed, and r²SCAN+rVV10, optB88-vdW and RPBE are single points on those structures. optB88-vdW is close kin to rev-vdW-DF2, so their agreement shows little. RPBE has no dispersion, so it binds large fragments too weakly, to the slab and to each other. A star marks what is adsorbed. Energies are electronic, with no zero-point energy unless they say so. PET-MAD ran with D3 dispersion. The slab is Ru32Si32, with its lowest 32 atoms held, in a cell of 0.97 nm² by 22.5 Å, with a dipole correction. Its k-mesh is 2×2 shifted for structures and 3×3 for energies, which are extrapolated from a Gaussian smearing of 0.2 eV. Each energy had a search for lower electronic states. rev-vdW-DF2's also tested for a magnet, and the other methods have spin only where it found one. Each layer is the lowest that was found with every copy whole and touching the slab, and with no atom of the slab over about 1.8 Å from its site. It has to repeat with the cell, so an order that doesn't fit is missed. Copies may not come within bonding distance, of about 1.25 single bonds, except by metal, Si or B atoms, or as bare P. Nothing here tests a layer against breaking up, or against a compound of the film.", "known_errors": ["Against 9 binding energies of H, O and small molecules on Ru, Rh and Ir, derived from measurements, the mean absolute error was 0.33 eV (29% of the mean size) in rev-vdW-DF2, 0.49 (43%) in r²SCAN+rVV10, 0.33 (29%) in optB88-vdW and 0.29 (25%) in RPBE. In rev-vdW-DF2, all of them were too strong. RPBE's error is mostly that of NH₃ and two alkanes, which it binds too weakly or not at all. In rev-vdW-DF2, 7 differences between them of over 0.2 eV (0.61 on average) were 25% off, and 100% had the right sign. So rev-vdW-DF2 missed our pass mark (0.2 eV and 25%, with differences under 50% off and 85% right in sign). Trends between faces are barely tested. No measured case had a halogen, a precursor or a large ligand, or was on Mo or a compound.", "Against the 7 densest layers seen in vacuum on Ru and Rh, the mean absolute error was 0.10 of a layer (17% of the mean size) in rev-vdW-DF2, 0.14 (23%) in r²SCAN+rVV10, 0.10 (17%) in optB88-vdW and 0.08 (14%) in RPBE. Ours end where one more molecule binds by under 30 kT, partly at assumed temperatures, and Cl's and Br's were 56% and 31% too dense in rev-vdW-DF2, though slow sticking may limit the measured ones. Against 2 measured falls of binding with coverage on Ru, the mean absolute error was 0.18 eV (41% of the mean size) in rev-vdW-DF2, 0.15 (34%) in r²SCAN+rVV10, 0.18 (40%) in optB88-vdW and 0.07 (16%) in RPBE. So rev-vdW-DF2 met our pass mark (20% in the layers, and 0.2 eV and 50% in the falls). No measured case was of a large ligand, or on Mo or a compound.", "For 42 random fragments and faces, a search twice as long from another seed differed by 0.010 eV a copy on average over 216 counts (4% of their mean change with coverage), and 0.24 at worst, where no atom of the slab had moved by over 0.8 Å. Where one had, it was 0.037 eV a copy on average over 69 counts (11% of their mean change with coverage), and 0.23 at worst.", "In 54 random cases with no spin in the narrower cells, VASP's r²SCAN+rVV10 gave the changes in a copy's mean energy with coverage within 0.011 eV of this program's on average (2.4% of their mean size), and 0.05 eV at worst."], "search": "At each count the learned potential PET-MAD began 80 to 96 relaxations, of ordered and random arrangements and of changes to the lowest. Another learned potential also ranked the lowest, with short anneals. DFT relaxed up to 5 of each count, and a lower one may exist.", "reaction": "H2O(g) → OH* + 0.5 H2(g)", "how_to_read": "A further copy's energy is the mean for those added since the row before. Structures have z from the clean slab's highest atom. Distances between copies leave out H. Only the last listed copy vibrates, with everything else still, and it needn't be a typical one.", "clean_face_in_rev-vdW-DF2": {"sides_Å": [[10.15, 0.0], [-3.38, 9.57]], "repeats_of_its_smallest_cell": 8, "work_function_eV": 5.14, "highest_atoms_Å": "Si 6.77 5.98 -2.09; Si 1.69 5.98 -2.09; Si 5.08 3.59 -2.09; Si 8.46 1.20 -2.09; Si 0.00 3.59 -2.09; Si 3.38 1.20 -2.09; Si 3.38 8.38 -2.09; Si -1.69 8.37 -2.09; Ru 4.23 5.98 -2.18; Ru -0.85 5.98 -2.18; Ru 2.54 3.59 -2.18; Ru 5.92 1.20 -2.18; Ru 7.61 3.59 -2.18; Ru 0.85 1.20 -2.18; Ru 0.85 8.37 -2.18; Ru 5.92 8.37 -2.18; Si 5.08 7.18 0.00; Si 0.00 7.18 0.00; Si 3.39 4.79 0.00; Si 6.77 2.39 0.00; Si -1.69 4.79 0.00; Si 1.69 2.39 0.00; Si 5.08 0.00 0.00; Si 0.00 0.00 0.00; Ru 5.92 4.79 -0.15; Ru 0.85 4.79 -0.15; Ru 4.23 2.39 -0.15; Ru 7.62 0.00 -0.15; Ru -0.85 2.39 -0.15; Ru 2.54 0.00 -0.15; Ru 2.54 7.18 -0.15; Ru -2.54 7.18 -0.15"}, "layers": [{"copies": 1, "per_nm²": 1.0, "each_further_copy_eV": {"rev-vdW-DF2": -0.4, "r²SCAN+rVV10": -0.41, "optB88-vdW": -0.59, "RPBE": -0.14, "range": "0.45 eV, 117% of their mean size (0.19 eV without RPBE)", "signs": "agree"}, "in_rev-vdW-DF2": {"copies_by_their_bonds": {"O to 1 Si": 1}, "bonds_to_the_slab_Å": {"O–Si": "1.68"}, "mean_bader_charge_e": -0.81, "work_function_eV": 5.1, "largest_move_of_a_slab_atom_Å": 0.66, "the_last_copy's_wavenumbers_cm-1": "120 123 217 624 778 3677", "structure_Å": "O 3.32 4.82 2.34; H 4.01 4.32 2.81"}}, {"copies": 4, "per_nm²": 4.1, "each_further_copy_eV": {"rev-vdW-DF2": -0.48, "r²SCAN+rVV10": -0.5, "optB88-vdW": -0.64, "RPBE": -0.15, "range": "0.49 eV, 111% of their mean size (0.16 eV without RPBE)", "signs": "agree"}, "mean_of_all_copies_eV": {"rev-vdW-DF2": -0.46, "r²SCAN+rVV10": -0.47, "optB88-vdW": -0.63, "RPBE": -0.14}, "in_rev-vdW-DF2": {"copies_by_their_bonds": {"O to 1 Si": 4}, "bonds_to_the_slab_Å": {"O–Si": "1.70"}, "to_the_nearest_other_copy_Å": "2.93", "mean_bader_charge_e": -0.79, "work_function_eV": 5.07, "largest_move_of_a_slab_atom_Å": 0.59, "the_last_copy's_wavenumbers_cm-1": "127 183 429 598 920 3516", "structure_Å": "O 3.33 4.71 2.29; H 3.84 5.43 2.72; O 1.64 2.32 2.29; H 2.14 3.03 2.72; O -0.05 -0.08 2.29; H 0.46 0.64 2.72; O 5.02 7.10 2.29; H 5.53 7.82 2.72"}}, {"copies": 6, "per_nm²": 6.2, "each_further_copy_eV": {"rev-vdW-DF2": -0.49, "r²SCAN+rVV10": -0.61, "optB88-vdW": -0.57, "RPBE": 0.0, "range": "0.61 eV, 146% of their mean size (0.12 eV without RPBE)", "signs": "too near zero to tell"}, "mean_of_all_copies_eV": {"rev-vdW-DF2": -0.47, "r²SCAN+rVV10": -0.52, "optB88-vdW": -0.61, "RPBE": -0.1}, "in_rev-vdW-DF2": {"copies_by_their_bonds": {"O to 1 Si": 6}, "bonds_to_the_slab_Å": {"O–Si": "1.70 to 1.74"}, "to_the_nearest_other_copy_Å": "2.65 to 2.93", "mean_bader_charge_e": -0.79, "work_function_eV": 4.88, "largest_move_of_a_slab_atom_Å": 0.64, "the_last_copy's_wavenumbers_cm-1": "143 209 558 684 946 3219", "structure_Å": "O 3.41 4.71 2.31; H 3.93 5.40 2.77; O -0.16 0.06 2.30; H 0.44 0.74 2.68; O 7.02 2.60 1.78; H 7.50 1.86 2.21; O 1.71 2.37 2.26; H 2.24 3.08 2.69; O 5.08 7.14 2.32; H 5.57 7.87 2.74; O -2.34 5.07 1.28; H -2.57 4.31 1.88"}}, {"copies": 8, "per_nm²": 8.2, "each_further_copy_eV": {"rev-vdW-DF2": -0.51, "r²SCAN+rVV10": -0.5, "optB88-vdW": -0.59, "RPBE": -0.16, "range": "0.43 eV, 98% of their mean size (0.09 eV without RPBE)", "signs": "agree"}, "mean_of_all_copies_eV": {"rev-vdW-DF2": -0.48, "r²SCAN+rVV10": -0.52, "optB88-vdW": -0.6, "RPBE": -0.11}, "in_rev-vdW-DF2": {"copies_by_their_bonds": {"O to 1 Si": 8}, "bonds_to_the_slab_Å": {"O–Si": "1.70 to 1.72"}, "to_the_nearest_other_copy_Å": "2.93", "mean_bader_charge_e": -0.78, "work_function_eV": 4.76, "largest_move_of_a_slab_atom_Å": 0.48, "the_last_copy's_wavenumbers_cm-1": "126 182 451 588 929 3505", "structure_Å": "O -0.17 6.95 1.85; H 0.33 7.66 2.31; O 6.60 2.16 1.85; H 7.10 2.87 2.31; O 8.29 4.55 1.85; H 8.79 5.27 2.31; O 4.90 -0.23 1.85; H 5.40 0.48 2.32; O 1.67 2.35 2.17; H 1.16 1.63 2.59; O 5.05 7.14 2.17; H 4.54 6.42 2.59; O 10.13 -0.04 2.17; H 9.62 -0.76 2.59; O 3.36 4.75 2.17; H 2.85 4.02 2.59"}}, {"copies": 10, "per_nm²": 10.3, "each_further_copy_eV": {"rev-vdW-DF2": -0.23, "r²SCAN+rVV10": -0.34, "optB88-vdW": -0.25, "RPBE": 0.57, "range": "0.91 eV, 262% of their mean size (0.11 eV without RPBE)", "signs": "differ, but only by RPBE's"}, "mean_of_all_copies_eV": {"rev-vdW-DF2": -0.43, "r²SCAN+rVV10": -0.48, "optB88-vdW": -0.53, "RPBE": 0.02}, "in_rev-vdW-DF2": {"copies_by_their_bonds": {"O to 1 Si": 7, "O to 1 Ru and 1 Si": 2, "O to 1 Ru": 1}, "bonds_to_the_slab_Å": {"O–Ru": "2.13 to 2.38", "O–Si": "1.68 to 1.78"}, "to_the_nearest_other_copy_Å": "2.50 to 2.86", "mean_bader_charge_e": -0.74, "work_function_eV": 5.05, "largest_move_of_a_slab_atom_Å": 0.73, "the_last_copy_is_bonded": "O to 1 Ru", "the_last_copy's_wavenumbers_cm-1": "250 323 402 655 964 3492", "structure_Å": "O 5.91 -0.16 1.31; H 5.95 0.67 1.87; O 5.97 2.34 1.52; H 6.17 3.18 2.01; O 3.42 4.85 2.21; H 2.90 4.10 2.58; O 0.60 7.38 1.85; H 0.53 6.51 2.30; O 1.65 2.60 2.14; H 2.02 1.74 2.50; O 6.06 7.14 1.83; H 6.25 8.06 2.22; O 7.12 4.67 1.83; H 6.82 5.55 2.18; O -0.02 0.04 2.11; H 0.99 -0.01 2.33; O -0.33 4.84 1.89; H -0.08 4.00 2.33; O 2.49 0.12 2.05; H 3.07 -0.61 2.37"}}, {"copies": 12, "per_nm²": 12.3, "each_further_copy_eV": {"rev-vdW-DF2": 0.1, "r²SCAN+rVV10": 0.02, "optB88-vdW": 0.08, "RPBE": 0.81, "range": "0.79 eV, 313% of their mean size (0.08 eV without RPBE)", "signs": "too near zero to tell"}, "mean_of_all_copies_eV": {"rev-vdW-DF2": -0.34, "r²SCAN+rVV10": -0.4, "optB88-vdW": -0.43, "RPBE": 0.16}, "in_rev-vdW-DF2": {"copies_by_their_bonds": {"O to 1 Ru and 1 Si": 7, "O to 1 Si": 4, "O to 1 Ru": 1}, "bonds_to_the_slab_Å": {"O–Ru": "2.21 to 2.38", "O–Si": "1.71 to 1.81"}, "to_the_nearest_other_copy_Å": "2.47 to 2.84", "mean_bader_charge_e": -0.73, "work_function_eV": 4.57, "largest_move_of_a_slab_atom_Å": 0.66, "the_last_copy_is_bonded": "O to 1 Ru", "the_last_copy's_wavenumbers_cm-1": "269 346 364 809 900 3476", "structure_Å": "O 2.15 2.43 2.00; H 1.36 2.46 2.58; O 3.02 9.53 1.84; H 3.14 10.39 2.33; O 3.88 7.07 1.64; H 3.62 7.92 2.10; O -0.28 4.96 1.77; H -0.31 4.02 2.17; O 7.23 4.85 1.76; H 7.03 5.77 2.12; O 6.49 7.29 1.87; H 6.69 8.21 2.26; O 4.17 4.58 1.42; H 4.02 5.39 1.98; O -3.16 9.70 2.05; H -3.60 10.58 2.35; O 3.78 0.12 1.73; H 3.44 0.95 2.14; O 0.85 7.25 1.49; H 0.66 8.07 2.01; O 6.65 2.42 2.01; H 6.59 3.35 2.33; O 9.43 2.46 2.13; H 8.49 2.43 2.43"}}, {"copies": 14, "per_nm²": 14.4, "mean_of_all_copies_eV": {"rev-vdW-DF2": -0.35, "r²SCAN+rVV10": -0.42, "optB88-vdW": -0.45, "RPBE": 0.17}, "in_rev-vdW-DF2": {"copies_by_their_bonds": {"O to 1 Si": 6, "O to 1 Ru and 1 Si": 5, "O to 2 Ru": 1, "O to 1 Ru": 1, "O to 2 Ru and 1 Si": 1}, "bonds_to_the_slab_Å": {"O–Ru": "2.15 to 2.38", "O–Si": "1.65 to 1.77"}, "to_the_nearest_other_copy_Å": "2.49 to 2.68", "mean_bader_charge_e": -0.72, "work_function_eV": 4.7, "largest_move_of_a_slab_atom_Å": 1.65, "the_last_copy_is_bonded": "O to 2 Ru and 1 Si", "the_last_copy's_wavenumbers_cm-1": "292 401 499 564 965 3506", "structure_Å": "O 3.82 7.16 1.80; H 3.60 8.09 2.07; O 6.64 2.26 1.93; H 6.04 2.91 2.35; O 7.29 4.79 1.72; H 7.04 5.63 2.17; O 3.64 1.02 1.60; H 2.94 1.53 2.09; O 6.40 7.23 1.87; H 6.46 8.13 2.31; O 1.74 2.70 2.00; H 0.83 2.62 2.39; O 0.96 7.41 1.52; H 1.40 8.11 2.06; O 5.98 -0.10 1.48; H 6.07 0.81 1.92; O -0.29 5.08 1.72; H -0.43 4.15 2.13; O 9.29 2.58 2.08; H 8.35 2.57 2.37; O -1.05 8.19 2.90; H -1.80 8.82 2.98; O 0.05 0.16 2.14; H -0.40 1.02 2.41; O 4.29 4.09 2.72; H 3.55 3.61 3.15; O 2.53 5.16 1.02; H 2.23 5.55 1.87"}}], "denser_layers": "With 16 copies DFT's relaxations left no such layer: two copies came within bonding distance (7 starts). So the last row is where the search ended, and a real layer may saturate before or after it.", "unevenness": "In rev-vdW-DF2 these counts lie above patches of a thinner and a denser layer: 12 (0.49 eV a cell). Either the copies gather into islands, or the denser layer rebuilds the face, or the cell or the search missed a lower arrangement.", "lower_structures": ["In rev-vdW-DF2, with 12 in the cell, a start in which two copies came within bonding distance ended 1.65 eV a cell lower, so that layer is at best metastable."], "whether_the_methods_agree_on_further_copies": {"margin_eV": 0.05, "on_each_member's_sign": {"agree": 3, "disagree": 1, "too_close_to_tell": 2}, "on_each_pair's_order": {"agree": 9, "disagree": 3, "too_close_to_tell": 3}}, "doubts": ["Some of these results are doubtful; see the notes after them."], "notes_on_the_results": {"doubts": ["With 14 in the cell, atoms of the slab move by up to 1.6 Å, which the listed structures don't show. So those energies include a lifting of atoms or a rebuilding of the face, which wasn't searched for itself. They can lie several eV a cell above the lowest, so no further copy's energy is listed between such a row and the next."]}, "run_times": ["a search for a fragment's layers with the learned potential PET-MAD (104 atoms): 2,968 s on 16 vCPUs (AMD EPYC).", "anneals by molecular dynamics, and relaxations with a learned potential, and not DFT, 8 runs (66 to 96 atoms): 92 to 118 s each on one shared H100.", "relaxations with a learned potential, and not DFT, 8 runs (66 to 96 atoms): 2 to 6 s each on one shared H100.", "rev-vdW-DF2 relaxation of a slab in our DFT code, 38 runs (64 to 96 atoms): 22 to 505 s each on 16 vCPUs (AMD EPYC).", "rev-vdW-DF2 single point on a slab in our DFT code, with a search for lower electronic states, 9 runs (64 to 92 atoms): 13 to 309 s each on 16 vCPUs (AMD EPYC).", "r²SCAN+rVV10 single point on a slab in our DFT code, with a search for lower electronic states, 8 runs (64 to 92 atoms): 57 to 178 s each on 16 vCPUs (AMD EPYC).", "optB88-vdW single point on a slab in our DFT code, with a search for lower electronic states, 8 runs (64 to 92 atoms): 25 to 66 s each on 16 vCPUs (AMD EPYC).", "RPBE single point on a slab in our DFT code, with a search for lower electronic states, 8 runs (64 to 92 atoms): 15 to 41 s each on 16 vCPUs (AMD EPYC).", "rev-vdW-DF2 force constants of an adsorbate by finite differences in our DFT code, 7 runs (66 to 92 atoms): 130 to 186 s each on 16 vCPUs (AMD EPYC)."]}